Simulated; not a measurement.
{"formula": "HfZr14Ta", "space_group": "Amm2", "property": "electric field gradients and quadrupole couplings", "method": {"name": "r²SCAN", "program": "dft", "known_error": "In our tests on 74 crystals, 83 quadrupole couplings of various elements lay typically 10% from the measured ones, and within 25% four times in five, though small ones can be far off."}, "notes": ["The gradients are for atoms at rest. Vzz is the tensor's principal value of largest size. A coupling is the size of eQVzz/h, for the isotope's tabulated quadrupole moment Q (Stone, IAEA, INDC(NDS)-0833, 2021). A site's number counts its element's sites in the structure's order.", "Spin–orbit coupling is left out, which can move the gradients at and beside Hf and Ta. In our tests it moved some heavy elements' by next to nothing, and Bi's in Bi₂Se₃ by over half."], "caution": "Some of these results are doubtful; see the notes after them.", "structure": {"cell": {"a": 9.633, "b": 7.942, "c": 9.613}, "sites": [["Hf", "2a", 0, 0, 0], ["Zr", "2b", 0.5, 0, 0.0072], ["Zr", "2b", 0.5, 0, 0.5669], ["Zr", "4c", 0.2289, 0, 0.2304], ["Zr", "4c", 0.2666, 0, 0.7807], ["Zr", "4d", 0, 0.2124, 0.7292], ["Zr", "4e", 0.5, 0.2083, 0.2814], ["Zr", "8f", 0.2424, 0.2152, 0.5043], ["Ta", "2a", 0, 0, 0.443]], "relaxed_in": "r²SCAN", "starting_structure": "a calculated one from the Alexandria database"}, "values": {"sites": {"Hf": {"Vzz_1e21_V_per_m2": -5.56, "asymmetry": 0.35, "Vzz_axis": "along a", "isotope": "177Hf", "quadrupole_coupling_size_MHz": 453, "highest_NQR_line_MHz": 95.9}, "Zr1": {"Vzz_1e21_V_per_m2": 2.34, "asymmetry": 0.03, "isotope": "91Zr", "quadrupole_coupling_size_MHz": 9.97, "highest_NQR_line_MHz": 2.99}, "Zr2": {"Vzz_1e21_V_per_m2": -0.63, "asymmetry": 0.62, "isotope": "91Zr", "quadrupole_coupling_size_MHz": 2.67, "highest_NQR_line_MHz": 0.752}, "Zr3": {"Vzz_1e21_V_per_m2": -2.12, "asymmetry": 0.1, "isotope": "91Zr", "quadrupole_coupling_size_MHz": 9.02, "highest_NQR_line_MHz": 2.7}, "Zr4": {"Vzz_1e21_V_per_m2": 2.39, "asymmetry": 0.61, "isotope": "91Zr", "quadrupole_coupling_size_MHz": 10.2, "highest_NQR_line_MHz": 2.87}, "Zr5": {"Vzz_1e21_V_per_m2": 3.99, "asymmetry": 0.84, "isotope": "91Zr", "quadrupole_coupling_size_MHz": 17.0, "highest_NQR_line_MHz": 4.61}, "Zr6": {"Vzz_1e21_V_per_m2": -2.69, "asymmetry": 0.56, "isotope": "91Zr", "quadrupole_coupling_size_MHz": 11.4, "highest_NQR_line_MHz": 3.25}, "Zr7": {"Vzz_1e21_V_per_m2": -4.75, "asymmetry": 0.68, "isotope": "91Zr", "quadrupole_coupling_size_MHz": 20.2, "highest_NQR_line_MHz": 5.64}, "Ta": {"Vzz_1e21_V_per_m2": 6.49, "asymmetry": 0.97, "isotope": "181Ta", "quadrupole_coupling_size_MHz": 497, "highest_NQR_line_MHz": 95.8}}}, "ground_state": {"method": "r²SCAN", "program": "dft", "energy_above_hull_meV_per_atom": 90, "magnetic_order": "none"}, "notes_on_the_results": {"notes": ["At Zr1, Zr2, Zr3, Zr4, Zr5, Zr6, Zr7 and Ta, a coarser mesh of k-points may change the gradient by up to a quarter, or by 0.04 × 10²¹ V/m² where it is small.", "Where the asymmetry is near 1, Vzz's sign and axis say little."]}, "run_times": {"this_property": ["r²SCAN single point with electric field gradients, 2 runs (16 atoms): 22 s (240 k-points) and 32 s (500 k-points) on 16 vCPUs (AMD EPYC)."]}}